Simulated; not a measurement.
{"formula": "Rb3Cd2PdF9", "space_group": "P-3m1", "property": "band gap", "method": {"name": "HSE06, without phonons or spin–orbit coupling", "program": "dft", "known_error": "In our one test on a magnet of a 4d or 5d metal HSE06's gap was about 2 eV wider than the measured one, and in 44 magnetic insulators of 3d metals it missed by 0.7 eV on average."}, "notes": ["Whether the gap is direct is judged in the zone of the magnetic cell, which is twice as large as the crystal's primitive cell and folds its bands.", "Excitations within a partly filled d shell can absorb light far below this gap.", "The remaining notes are on the crystal's structure and ground state.", "r²SCAN can choose the wrong magnetic order, or give one to a crystal that really has none."], "caution": "The crystal's structure or ground state is in some doubt; see the notes after the results.", "values": {"band_gap_eV": 3.65, "gap_type": "indirect", "least_direct_gap_eV": 3.74}, "structure": {"cell": {"a": 6.198, "c": 7.596}, "sites": [["Rb", "1a", 0, 0, 0], ["Rb", "2d", "1/3", "2/3", 0.3375], ["Cd", "2d", "1/3", "2/3", 0.8315], ["Pd", "1b", 0, 0, 0.5], ["F", "3e", 0.5, 0, 0], ["F", "6i", 0.1653, 0.8347, 0.664]], "relaxed_in": "r²SCAN", "starting_structure": "a calculated one from the Alexandria database"}, "ground_state": {"method": "r²SCAN", "program": "dft", "energy_above_hull_meV_per_atom": 13, "band_gap_eV": 1.97, "magnetic_order": "antiferromagnetic"}, "notes_on_the_results": {"notes": ["The remaining notes are on the crystal's structure and ground state.", "A non-collinear magnetic order, of which none was calculated, is likely to be lower."]}, "run_times": {"this_property": ["HSE06 single point with band energies (30 atoms, 24 k-points, bands at 5 k-points, spin-polarised): 2.0 min on 32 vCPUs (Intel Xeon)."]}}